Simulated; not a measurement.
{"formula": "LiSrBO3", "space_group": "P2_1/c", "property": "relaxed structure and ground state", "method": {"name": "MS2", "program": "VASP 6.6.1", "in_general": "The crystal is relaxed with density functional theory in VASP, a plane-wave PAW code, using MS2, a meta-GGA functional, with spin. DFT starts from a learned potential's guess (PET-MAD or PET-OMat) where that lies near the starting structure, and from the starting structure too where the guess goes far. A few collinear magnetic orders are tried wherever a moment survives, and the relaxation keeps the starting symmetry unless such an order lowers it. All this is at 0 K, for perfectly ordered crystals, without zero-point energy, spin–orbit coupling, a Hubbard U or long-range dispersion forces. VASP gives the energies, forces and stresses, and our own optimiser moves the atoms and the cell, with the stress corrected for the finite cutoff. In our tests, runs on one structure settled in states up to 0.17 eV per atom apart, and volumes were up to 8% too small."}, "structure": {"cell": {"a": 6.502, "b": 6.675, "c": 7.708, "beta": 122.97}, "sites": [["Li", "4e", 0.0916, 0.0938, 0.193], ["Sr", "4e", 0.3347, 0.6222, 0.1339], ["B", "4e", 0.2364, 0.1328, 0.926], ["O", "4e", 0.0599, 0.1089, 0.7171], ["O", "4e", 0.2558, 0.5104, 0.5629], ["O", "4e", 0.3863, 0.202, 0.4927]], "relaxed_in": "MS2", "starting_structure": "a measured one from the Crystallography Open Database", "before_relaxation": {"space_group": "P2_1/c", "cell": {"a": 6.48, "b": 6.68, "c": 7.702, "beta": 123.11}, "sites": [["Li", "4e", 0.0928, 0.0914, 0.193], ["Sr", "4e", 0.3344, 0.6238, 0.1324], ["B", "4e", 0.2384, 0.1326, 0.927], ["O", "4e", 0.0618, 0.1105, 0.7178], ["O", "4e", 0.2596, 0.5103, 0.5633], ["O", "4e", 0.3867, 0.2007, 0.494]]}}, "values": {"volume_Å3_per_atom": 11.69, "density_g_per_cm3": 3.63, "formation_energy_eV_per_atom": -2.695, "band_gap_eV": 4.77, "least_direct_gap_eV": 5.02, "magnetic_order": "none"}, "measured": ["Measured at an unlisted temperature: a = 6.480 Å, b = 6.680 Å, c = 7.702 Å and β = 123.11° (Cheng et al., Chemistry of Materials 13, 1841, 2001; COD 4001744). The relaxed volume is 0.5% larger. In the measured cell, the relaxed fractional coordinates put every atom within 0.03 Å of its measured place."], "notes_on_the_results": {"notes": ["Relaxed LiSrBO₃: space group P2_1/c, 24 atoms in the primitive cell, 11.69 Å³ per atom, 3.63 g/cm³", "Neighbours: Li has 5 O at 1.95 to 2.17 Å. Sr has 7 O at 2.50 to 2.70 Å. B has 3 O (1 at 1.37, 1 at 1.38 and 1 at 1.39 Å). O1 has 1 B at 1.39 Å, 2 Li at 2.01 Å and 2 Sr at 2.52 and 2.69 Å. O2 has 1 B at 1.38 Å, 2 Li at 1.95 and 2.11 Å and 2 Sr at 2.50 and 2.56 Å. O3 has 1 B at 1.37 Å, 1 Li at 2.17 Å and 3 Sr (1 at 2.53, 1 at 2.54 and 1 at 2.70 Å). The shortest Li–B distance is 2.36 Å, Li–Li 2.82 Å, Sr–B 3.00 Å, Li–Sr 3.17 Å and Sr–Sr 3.84 Å.", "Formation energy: −2.695 eV per atom, from bcc Li (space group Im-3m), fcc Sr (space group Fm-3m), α-rhombohedral B (space group R-3m) and O₂ molecules.", "Magnetism: no moments survive from a start with parallel spins.", "Band gap (MS2): 4.77 eV, indirect, from the zone-boundary point k = (0.5, 0, 0) to Γ. The least direct gap is 5.02 eV, at a point near k = (0.02, 0, 0.06). Here k is in the reciprocal axes of the conventional cell."]}, "run_times": {"this_calculation": ["The learned potential PET-MAD, first guess at the structure, which DFT may not use (24 atoms): 10 s on 4 vCPUs (Intel Xeon).", "VASP, MS2 single point (24 atoms, 3×3×3 k-mesh, spin-polarised, light settings): 9.1 min on 4 vCPUs (AMD EPYC).", "VASP, MS2 single point (24 atoms, 72 k-points): 3.2 min on 16 vCPUs (AMD EPYC).", "The learned potential PET-OMat, finite-difference Hessian to precondition DFT's relaxation (24 atoms): 12 s on 4 vCPUs (AMD EPYC).", "VASP, MS2 relaxation (24 atoms, 3×3×3 k-mesh, 4 steps): 6.9 min on 16 vCPUs (AMD EPYC).", "VASP, MS2 single point with band energies (24 atoms, 36 k-points, bands at 109 k-points): 8.4 min on 16 vCPUs (Intel Xeon).", "Together these used 5.6 vCPU-hours."]}}